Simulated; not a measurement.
{"formula": "TiMnSn", "space_group": "P6_3/mmc", "property": "magnetic ground state among collinear orders", "method": {"name": "r²SCAN", "program": "dft", "known_error": "On metals of V to Ni other than oxides and halides in our tests, it told rightly whether a magnet has a net moment or is an antiferromagnet in 82 of 96, made strong magnets' net moments 14% too large on average, and gave moments to 13 of 22 that have no magnetic order. Its competing phases and elements may have used any of our builds. Put on one zero, their energies agreed within 0.13 meV per atom in nine of ten, but about one magnetic run in fifty ended in another state."}, "notes": ["The moments are spins alone, and a site's is that within a sphere whose radius is about 0.4 of its atom's shortest bond.", "The values with spin–orbit coupling rest on a further run, with no atom moved and the spins started along c. All the others leave it out.", "Moments that are too large can reverse the polarisation's sign, as they do in iron.", "In our tests r²SCAN made most magnetic metals' net moments too large, a few by over half. A weak moment can be several times too large, and even a large one may not be real.", "r²SCAN's large moments on Mn made several metals' volumes over 5% too large in our tests."], "caution": "Some of these results are doubtful; see the notes after them.", "values": {"magnetic_order": "ferrimagnetic", "kind_of_order_is_decided_in_this_method": true, "net_moment_μB_per_formula_unit": 2.08, "magnetisation_T": 0.46, "site_moments_μB": {"Ti": -1.28, "Mn": 3.6}, "spin_polarisation_at_fermi_level_percent": -21, "with_spin_orbit": {"sizes_of_spin_moments_μB": {"Ti": 1.3, "Mn": 3.58}, "net_spin_moment_μB_per_formula_unit": 2.02}, "without_it_on_the_same_k_points": {"sizes_of_spin_moments_μB": {"Ti": 1.29, "Mn": 3.58}, "net_spin_moment_μB_per_formula_unit": 2.02}, "list_of_orders": [{"order": "parallel spins on Mn with Ti opposed", "energy_meV_per_magnetic_atom": 0}, {"order": "spins opposed in 2/3 of the Mn–Ti pairs at 3.02 Å and 1/3 of the Mn–Mn pairs at 3.92 Å (1.0 μB on Ti)", "energy_meV_per_magnetic_atom": 51}, {"order": "spins opposed in 2/3 of the Mn–Ti pairs at 3.02 Å and 2/3 of the Mn–Mn pairs at 3.92 Å (0.9 μB on Ti)", "energy_meV_per_magnetic_atom": 67}]}, "structure": {"cell": {"a": 4.601, "c": 5.775}, "sites": [["Ti", "2a", 0, 0, 0], ["Mn", "2c", "1/3", "2/3", 0.25], ["Sn", "2d", "1/3", "2/3", 0.75]], "relaxed_in": "r²SCAN", "starting_structure": "a calculated one from the Alexandria database"}, "ground_state": {"method": "r²SCAN", "program": "dft", "energy_above_hull_meV_per_atom": 0}, "notes_on_the_results": {"notes": ["By their coarse meshes of k-points, the list's energies can be several meV off.", "The polarisation is averaged over about 0.1 eV, and is negative since it favours the minority spin.", "Spins are parallel out to 2.89 Å, and opposed in all of the Mn–Ti pairs at 3.02 Å and in none of the Mn–Mn pairs at 3.92 Å.", "This is the lowest state found from eight collinear starts. The list's distances and energies, per Ti or Mn atom, are from rougher runs with fewer k-points, on the structure relaxed from parallel spins. The order that ends lowest has all of Mn–Ti at 3.02 Å and none of Mn–Mn at 3.92 Å opposed. The list leaves out further states, from +75 up."]}}